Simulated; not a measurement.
{"formula": "CaIr2As2", "space_group": "P4/nmm", "property": "Mössbauer parameters", "of": {"nucleus": "193Ir"}, "method": {"name": "r²SCAN", "program": "dft", "known_error": "These runs use's own PAW data, which differ from the ground state's."}, "notes": ["Spin–orbit coupling is left out, which can move the gradients at and beside Ir. In our tests it moved some heavy elements' by next to nothing, and Bi's in Bi₂Se₃ by over half.", "The line was fitted to shifts from −2.26 to +0.26 mm/s, so one outside that range may be further off."], "caution": "The crystal's structure or ground state is in some doubt; see the notes after the results.", "structure": {"origin_choice": 2, "cell": {"a": 4.248, "c": 9.976}, "sites": [["Ca", "2c", 0.25, 0.25, 0.2565], ["Ir", "2a", 0.75, 0.25, 0], ["Ir", "2c", 0.25, 0.25, 0.6198], ["As", "2b", 0.75, 0.25, 0.5], ["As", "2c", 0.25, 0.25, 0.8625]], "relaxed_in": "r²SCAN", "starting_structure": "a calculated one from the Alexandria database"}, "values": {"sites": {"Ir1": {"isomer_shift_mm_per_s": -1.19, "quadrupole_splitting_mm_per_s": -0.91, "Vzz_1e21_V_per_m2": -5.93, "asymmetry": 0, "Vzz_axis": "along c"}, "Ir2": {"isomer_shift_mm_per_s": 0.34, "quadrupole_splitting_mm_per_s": -1.12, "Vzz_1e21_V_per_m2": -7.25, "asymmetry": 0, "Vzz_axis": "along c (towards a neighbouring As)"}}, "mean_isomer_shift_mm_per_s": -0.42}, "ground_state": {"method": "r²SCAN", "program": "dft", "energy_above_hull_meV_per_atom": 70, "magnetic_order": "none"}, "notes_on_the_results": {"notes": ["The parameters are for atoms at rest. Velocities are for the γ ray of 73 keV. The splitting has the sign of eQVzz, for the ground level's tabulated quadrupole moment Q of +751 mb (Stone, IAEA, INDC(NDS)-0833, 2021). A site's number counts its element's sites in the structure's order.", "By Löwdin's projections in the DFT code, Ir1's d orbitals hold 8.13 electrons, and dxy + dx²−y² − (dxz + dyz)/2 − dz² is −0.23, with z along the axis of Vzz; Ir2's d orbitals hold 8.14 electrons, and dxy + dx²−y² − (dxz + dyz)/2 − dz² is −0.16, with z along the axis of Vzz. These counts move charge from anions to cations, so they compare only between sites with like neighbours, and to about 0.03 electron. A positive imbalance makes Vzz more positive, but uneven p orbitals, which aren't counted, often outweigh it.", "The isomer shift is against Ir metal, from the density at the nucleus by a straight line that is fitted to the measured shifts of 7 sites. So few sites make the known error itself unsure, and five of them are complex ions, which we calculated in salts of our own choice.", "The remaining notes are on the crystal's structure and ground state.", "Another structure of this formula, one built by analogy with a form of CaIr₂P₂, in space group P3_221, lies 12 meV per atom below the crystal."]}, "run_times": {"this_property": ["r²SCAN single point with electric field gradients (10 atoms, 2,250 k-points): 56 s on 4 vCPUs (Intel Xeon).", "r²SCAN single point with electric field gradients on a coarser k-mesh as a check (10 atoms, 1,024 k-points): 89 s on 4 vCPUs (Intel Xeon).", "r²SCAN single point (10 atoms, 486 k-points): 48 s on 4 vCPUs (Intel Xeon).", "Together these used 13 vCPU-minutes."]}}